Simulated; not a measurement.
{"formula": "Ba4As2P", "space_group": "I-42d", "property": "magnetic moments under pressure", "method": {"name": "r²SCAN+rVV10, from cells of slightly less and more volume with the shape and atoms relaxed, at 0 K", "program": "dft", "known_error": "In our tests of r²SCAN on three strongly magnetic metals, the net moment's fall with pressure was within 12% of the measured one in two of them, but three times too small in YFe₂, and in 29 crystals whose d ln m/d ln V was 1 or more, another meta-GGA found no magnetic order in half, and typically differed by a factor of two in the rest."}, "caution": "The crystal's structure or ground state is in some doubt; see the notes after the results.", "structure": {"cell": {"a": 9.837, "c": 9.874}, "sites": [["Ba", "16e", 0.07, 0.181, 0.3014], ["As", "8d", 0.376, 0.25, 0.125], ["P", "4a", 0, 0, 0]], "relaxed_in": "r²SCAN+rVV10", "starting_structure": "a calculated one from the Alexandria database"}, "values": {"log_moment_slope_with_log_volume": 1.21, "hydrostatic_bulk_modulus_GPa": 35.5}, "ground_state": {"method": "r²SCAN+rVV10", "program": "dft", "energy_above_hull_meV_per_atom": 53, "magnetic_order": "ferromagnetic", "kind_of_order_is_decided_in_this_method": false}, "notes_on_the_results": {"notes": ["With 2% less and more volume (steps of 0.02 in ln V), and the shape and atoms relaxed, in the same magnetic order, the pressure changes by +0.74 and −0.68 GPa, which is a bulk modulus of 35.5 GPa. Each 1% of volume changes a by 0.33% and c by 0.35%.", "The integral of the spin density's size, which is 0.08 μB per atom, changes by −2.84% when squeezed and by +2.00% when stretched, so d ln m/d ln V is 1.21. The net moment changes by −0.016 and +0.011 μB per formula unit.", "The remaining notes are on the crystal's structure and ground state.", "DFT often gives a metal weak moments that the real one lacks, so this one's may not be real."]}, "run_times": {"this_property": ["r²SCAN+rVV10 relaxation in a fixed cell, 5 runs (14 atoms, 192 k-points, spin-polarised): from 41 s (1 step) to 1.9 min (3 steps) on 16 vCPUs (Intel Xeon), summing to 6.8 min."]}}